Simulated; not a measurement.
{"formula": "Li6PbI8", "space_group": "Fm-3m", "property": "electric field gradients and quadrupole couplings", "method": {"name": "r²SCAN+rVV10", "program": "dft", "known_error": "In our tests on 74 crystals, 83 quadrupole couplings of various elements lay typically 10% from the measured ones, and within 25% four times in five, though small ones can be far off."}, "notes": ["The gradients are for atoms at rest. Vzz is the tensor's principal value of largest size. A coupling is the size of eQVzz/h, for the isotope's tabulated quadrupole moment Q (Stone, IAEA, INDC(NDS)-0833, 2021). A site's number counts its element's sites in the structure's order.", "Spin–orbit coupling is left out, which can move the gradients at and beside Pb and I. In our tests it moved some heavy elements' by next to nothing, and Bi's in Bi₂Se₃ by over half.", "The remaining notes are on the crystal's structure and ground state.", "Without spin–orbit coupling, the gap in r²SCAN+rVV10 of a halide of Tl or Pb is typically about 10% too narrow.", "With spin–orbit coupling a gap in r²SCAN+rVV10 is usually too narrow, so it needn't be nearer the real one than the gap without."], "caution": "Some of these results are doubtful; see the notes after them.", "values": {"sites": {"Li": {"Vzz_1e21_V_per_m2": -0.009, "asymmetry": 0.83, "isotope": "7Li", "quadrupole_coupling_size_MHz": 0.0089, "highest_NQR_line_MHz": 0.0049}, "Pb": {"Vzz_1e21_V_per_m2": 0.0}, "I1": {"Vzz_1e21_V_per_m2": 0.0}, "I2": {"Vzz_1e21_V_per_m2": 3.7, "asymmetry": 0.0, "Vzz_axis": "along ⟨100⟩ (towards a neighbouring Pb)", "isotope": "127I", "quadrupole_coupling_size_MHz": 61.6, "highest_NQR_line_MHz": 18.5}}}, "structure": {"cell": {"a": 12.132}, "sites": [["Li", "24d", 0, 0.25, 0.25], ["Pb", "4a", 0, 0, 0], ["I", "8c", 0.25, 0.25, 0.25], ["I", "24e", 0.2608, 0, 0]], "relaxed_in": "r²SCAN+rVV10", "starting_structure": "a calculated one from the Alexandria database"}, "ground_state": {"method": "r²SCAN+rVV10", "program": "dft", "energy_above_hull_meV_per_atom": 15, "magnetic_order": "none"}, "notes_on_the_results": {"notes": ["By Löwdin's projections, I2's p orbital along the axis of Vzz holds 1.76 electrons, and the two across it 1.89 each on average. These counts move charge from anions to cations, so they compare only between sites with like neighbours, and to about 0.03 electron. In our tests an imbalance of under 0.2 electron followed the gradient poorly.", "Where the asymmetry is near 1, Vzz's sign and axis say little."]}, "run_times": {"this_property": ["r²SCAN+rVV10 single point with electric field gradients (15 atoms, 5×5×5 k-mesh): 20 s on 4 vCPUs (Intel Xeon).", "r²SCAN+rVV10 single point (15 atoms, 5×5×5 k-mesh): 44 s on 4 vCPUs (Intel Xeon).", "Together these used 4.3 vCPU-minutes."]}}